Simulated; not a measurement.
{"film": "amorphous In–Ga–Zn oxide (In:Ga:Zn = 3:2:1)", "defect": "an oxygen vacancy", "method": "Plane-wave PAW DFT in VASP 6.6.1, with the potentials In_d, Ga_d_GW, Zn, O and H, at 450 eV, in a periodic amorphous cell of about 72 metal atoms, made self-consistent at the one k-point (¼, ¼, ¼). Each run begins with a rough one in PBEsol, which in a charged cell gives a BRMIX warning, as it starts from neutral atoms. Every run is a single point at a structure that r²SCAN relaxed in our DFT code, in a cell that a learned potential had quenched. A defect's structure is a minimum from a search about one site. It needn't be the lowest there, nor its charge the stable one. The cell has one defect for about 100 O, and a uniform background cancels any charge. Its O are matched to the perfect film's by the least movement, which also names any vacant site, and a distance from the defect is from the nearest of that site and its H. r²SCAN and LAK are meta-GGAs, and HSE06 is a screened hybrid. A shift is a core electron's binding energy, as XPS sees it, less its element's mean in the perfect cell. An initial-state shift has no hole, and is that of the depth of r²SCAN's 1s level, for the metals too. A shift with the hole comes from the cost in total energy of taking an electron from one atom's O 1s, In 3d, Ga 2p or Zn 2p shell and out of the cell, while the valence electrons relax, without spin, and the atoms and the other core electrons are held. That cost less the 1s level's depth is set against its mean over eight O, or two atoms of that metal, drawn at random from the perfect cell, and the difference is added to the initial-state shift. A defect's cell is aligned with the perfect one on the levels of the half of the atoms that lie furthest from the defect. The atoms described are any hydroxyl's O, the nearest metal to any H on metal and, where electrons are trapped, the nearby metal or pair of metals whose spheres gain most s electrons in r²SCAN. Beside an H, those must also match the metals that hold the electrons in our DFT code. If that leaves no O or no metal, the most changed one is added, which is that within 4 Å whose 1s level the defect moves most, up or down. In, Ga and Zn count as bonded to O within 2.65, 2.35 and 2.5 Å, and to H within 2.45, 2.2 and 2.25, and H to O within 1.3.", "film's_making": "The film is modelled by 8 cubic, periodic and stoichiometric cells of 174 atoms, with no surface and no hydrogen of their own. A learned potential cooled each from a melt, at 10 K/ps from 1,900 to 700 K, at no pressure. r²SCAN relaxed the cells to zero pressure, though a cube keeps a shear stress of about 1 GPa, and aged them: it put a vacancy (neutral, and +2) or a proton at each O, or a hydride beside each metal atom, relaxed, undid that and relaxed again, and kept any form that was over 0.04 eV lower with no O–O or metal–metal bond. A wider search can still find lower ones. A sputtered or ALD film isn't made so, and its structure may differ.", "known_errors": "An initial-state shift can have the wrong sign beside a defect: in our first 450 or so defects, r²SCAN's hole added 0.4 to 1.0 eV at a hydroxyl, and took 0.3 to 1.0 eV from a metal with trapped electrons, 0.2 ± 0.1 from a hydride's metal and 0.1 ± 0.2 from an O beside a vacancy. Beside a charged defect that was alone, with no free carriers, the shifts would be roughly 0.2 eV higher for each positive charge and lower for each negative one, which can be 100% of them, and that isn't added. The few drawn atoms leave the zero of the shifts with a hole unsure by about 0.04 eV, or 8% of a shift of 0.5 eV. In five defects' cells, a cutoff of 600 eV or four k-points moved r²SCAN's shifts by at most 0.01 eV, or 2% of their mean size. Between gases, such shifts were within about 5% of those of PySCF with all electrons, though each metal had only two or three gases. No larger cell was tried, and no second code has repeated a film.", "lab_check": "Against hydroxyls' measured O 1s shifts in eight crystalline hydroxides and oxyhydroxides, r²SCAN's were 14% (0.16 eV) off on average, mostly too small, which passes our bar of 25%. LAK's and HSE06's were 12% off. In amorphous InGaZnO₄, ZnGa₂O₄ and ZnAl₂O₄, seven separations of O 1s from a metal's line, less the same in that metal's own oxide, were 92% (0.23 eV) off in r²SCAN, which misses that bar, though the sources themselves scatter by 0.1 to 0.3 eV. The shifts of metal–metal bonds in GaSe and InSe had the right sign and were 33% too small, but are too few for a test. No shift at a vacancy or a hydride was checked.", "series": "XPS shifts: oxygen vacancies in amorphous In–Ga–Zn oxide (In:Ga:Zn = 3:2:1)", "cell": {"name": "cell 1, site 154", "atoms_with_no_defect": "In36 Ga24 Zn12 O102", "side_Å": 13.07, "film's_density_g/cm³": 6.15}, "charge": "0", "metals_about_the_vacant_site_in_the_perfect_film": "In3Ga", "atoms_within_4_Å_of_the_defect_or_described_below,_by_their_numbers_in_this_cell,_xyz_in_Å": "the vacant site: 0.00 0.00 0.00; Ga 50: -0.48 1.31 -0.07; In 8: 1.69 -0.16 0.51; O 142: -1.11 0.62 -1.72; In 30: -0.89 -1.91 0.86; O 76: 1.17 -2.32 0.81; O 83: -2.51 -0.67 1.22; In 31: -0.48 -1.17 -2.60; O 166: -1.12 -2.48 -1.16; O 163: -1.81 2.17 1.02; O 130: 0.16 3.02 -0.40; O 78: 2.65 1.17 -0.98; O 101: 2.10 0.19 2.46; O 131: 1.57 -1.12 -2.66; Ga 55: 3.13 -0.31 -1.96; O 132: 3.46 -1.30 -0.34; In 2: -2.60 0.97 2.59; O 140: -0.20 -2.27 3.24; In 7: -2.85 1.57 -2.26; Zn 61: 0.97 1.04 3.74", "about_this_form": ["This form is a minimum in r²SCAN, but not in HSE06. Relaxing it in HSE06 in our DFT code led to another structure, with a move of 0.6 Å. All values here, HSE06's included, are at r²SCAN's structure."], "atoms": [{"line": "O 1s of atom 163", "is": "the most changed O within 4 Å", "neighbours_(and_how_many_O_each_metal_has)": "Ga at 1.92 Å (3 O), In at 2.13 Å (6 O), In at 2.16 Å (5 O)", "from_the_defect_Å": 3.0, "in_the_perfect_film": "Ga at 1.88 Å (4 O), In at 2.22 Å (6 O), In at 2.23 Å (6 O), In at 2.35 Å (6 O)", "moved_from_there_Å": 0.29, "initial-state_shift_in_r²SCAN_eV": 0.05, "of_which_the_change_from_the_perfect_film_eV": -0.37, "shift_with_the_hole_eV": {"r²SCAN": -0.19, "LAK": -0.19, "HSE06": -0.2}}, {"line": "In 3d of atom 8", "is": "a metal with a share of the trapped electrons", "neighbours": "O at 2.03, 2.22, 2.24 and 2.27 Å; nearest metal Ga at 2.69 Å", "from_the_defect_Å": 1.77, "in_the_perfect_film": "O at 2.00, 2.09, 2.15, 2.17 and 2.20 Å; nearest metal Ga at 2.82 Å", "moved_from_there_Å": 0.32, "s_electrons_gained_in_r²SCAN": 0.09, "initial-state_shift_in_r²SCAN_eV": 0.26, "of_which_the_change_from_the_perfect_film_eV": 0.24, "shift_with_the_hole_eV": {"r²SCAN": -0.16, "LAK": -0.17, "HSE06": -0.22}}, {"line": "Ga 2p of atom 50", "is": "a metal with a share of the trapped electrons", "neighbours": "O at 1.85, 1.89 and 1.92 Å; nearest metal In at 2.69 Å", "from_the_defect_Å": 1.4, "in_the_perfect_film": "O at 1.82, 1.85, 1.87 and 1.88 Å; nearest metal In at 3.04 Å", "moved_from_there_Å": 0.59, "s_electrons_gained_in_r²SCAN": 0.08, "initial-state_shift_in_r²SCAN_eV": 0.04, "of_which_the_change_from_the_perfect_film_eV": 0.07, "shift_with_the_hole_eV": {"r²SCAN": -0.52, "LAK": -0.55, "HSE06": -0.54}}], "other_atoms_within_4_Å": {"columns": "the atom (and its neighbours), its distance from the defect in Å, its initial-state shift in r²SCAN, and the change in that from the perfect film, in eV", "rows": ["O 142 (In2Ga) 2.14 0.24 0.11", "In 30 (5 O, was 6 O) 2.28 0.21 0.32", "O 76 (In3Zn) 2.73 0.08 0.13", "O 83 (In3) 2.87 -0.24 0.07", "In 31 (5 O) 2.89 0.38 0.04", "O 166 (In2Ga) 2.96 0.04 0.11", "O 130 (In2Ga) 3.05 -0.53 -0.25", "O 78 (In3Ga) 3.06 -0.41 -0.17", "O 101 (InGaZn) 3.24 -0.17 -0.22", "O 131 (In2Ga) 3.29 0.27 -0.18", "Ga 55 (4 O) 3.71 -0.05 -0.18", "O 132 (In2GaZn) 3.71 0.26 -0.12", "In 2 (6 O) 3.79 -0.15 -0.16", "O 140 (In2Ga2) 3.96 0.44 0.02", "In 7 (5 O) 3.96 -0.05 -0.16", "Zn 61 (5 O) 4.00 -0.05 0.02"]}, "initial-state_shifts_in_r²SCAN_of_the_cell's_101_O": {"mean_change_from_the_perfect_film_of_the_11_within_4_Å_eV": -0.08, "greatest_eV": {"here": 1.02, "at_the_same_sites_in_the_perfect_film": 1.12}, "number_over_+0.8_eV": {"here": 3, "at_the_same_sites_in_the_perfect_film": 1}}, "mean_seconds_for_one_hole_on_16_vCPUs,_with_the_last_two_starting_from_r²SCAN's_orbitals": {"the start in PBEsol": 253, "r²SCAN": 462, "LAK": 509, "HSE06": 3085}, "run_times": ["r²SCAN ground state, with core levels and field gradients, in VASP, 2 runs (173 to 174 atoms): 627 to 734 s each on 16 vCPUs (AMD EPYC).", "single points with a core hole in r²SCAN, then LAK, then HSE06, in VASP, 3 runs (173 atoms): 3,396 to 5,229 s each on 16 vCPUs (AMD EPYC, Intel Xeon).", "LAK ground state, with core levels and field gradients, in VASP (173 atoms): 559 s on 16 vCPUs (Intel Xeon).", "HSE06 ground state, with core levels and field gradients, in VASP (173 atoms): 2,662 s on 16 vCPUs (AMD EPYC)."]}